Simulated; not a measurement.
{"formula": "Ti3ZnAl2", "space_group": "P4/mmm", "property": "optical response and colour of a metal", "method": {"name": "r²SCAN", "program": "dft", "known_error": "In our tests on 21 metals, its reflectance near 633 nm missed the measured one by 4 percentage points in the median, but by 19 to 28 in copper, TiN and AuAl₂, and in an earlier test by 38 in VN."}, "notes": ["The spectrum is that of independent particles, without local fields or spin–orbit coupling. The free electrons' damping isn't calculated, but taken as 0.1 eV. The transitions between bands are smeared by 0.1 eV, and their lifetimes, which would smooth peaks and dips, are left out.", "A reflectance is a flat surface's at normal incidence, and the colour is that of its mirror reflection in daylight. They and ε are means over polarisations. The film is free-standing and has that mean ε, and the sunlight is AM1.5G. The sphere is far smaller than the wavelength, and a value for a range is a mean over photon energy.", "These are the figures of the magnetic order that is given, and can change much with that order. The plasma energy and colour can be far off if the moments are false.", "The lowest plasmon is taken as the first energy at which ε₁ rises through zero with an ε₂ under 2, or under 5 if that zero is sharp. The strongest peak of energy loss can lie far higher. Over 8 eV ε₁ often grazes zero, so the plasmon can be many eV wide, and another zero could have counted. Its energy hasn't been tested against measurement.", "The remaining notes are on the crystal's structure and ground state.", "r²SCAN can give a metal moments that are too large, or that the real one lacks, and can choose the wrong order."], "caution": "The crystal's structure or ground state is in some doubt; see the notes after the results.", "structure": {"cell": {"a": 2.808, "c": 12.094}, "sites": [["Ti", "1a", 0, 0, 0], ["Ti", "2g", 0, 0, 0.3382], ["Zn", "1d", 0.5, 0.5, 0.5], ["Al", "2h", 0.5, 0.5, 0.1682]], "relaxed_in": "r²SCAN", "starting_structure": "a calculated one from the Alexandria database"}, "values": {"unscreened_plasma_energy_of_free_electrons_eV": 4.08, "least_unscreened_plasma_energy_over_polarisations_eV": 3.2, "polarisation_of_plasmon_and_onset": "across c", "lowest_plasmon_eV": 16.05, "interband_onset_eV": null, "reflectance_percent": {"450 nm": 51, "550 nm": 50, "633 nm": 52, "650 nm": 52}, "permittivity_at_633_nm": {"ε1": -0.06, "ε2": 18}, "interband_ε2": {"0.5 eV": 52, "0.75 eV": 42, "1 eV": 32, "1.25 eV": 23, "1.5 eV": 22, "2 eV": 17, "3 eV": 13, "5 eV": 8.4}, "plasmonic_quality_−ε1/ε2_at_633_nm": 0.0, "colour_CIELAB": {"L*": 76, "a*": 1, "b*": 0, "C*": 1}, "sunlight_absorbed_by_an_opaque_piece_percent": 43, "daylight_through_a_10_nm_film_percent": 26, "width_of_hyperbolic_range_eV": 0.0, "absorption_of_a_small_sphere_in_water_um2_per_um3": {"400 to 700 nm": 16, "700 to 1350 nm": 6.0}, "mean_interband_ε2_from_800_to_2500_nm": 33}, "ground_state": {"method": "r²SCAN", "program": "dft", "energy_above_hull_meV_per_atom": 0, "magnetic_order": "ferromagnetic", "kind_of_order_is_decided_in_this_method": false}, "notes_on_the_results": {"notes": ["The free electrons' plasma energy is 4.08 eV (4.5 across c and 3.2 along c). The plasmon is given for light polarised across c, where the crystal conducts best. That polarisation's ε₁ first rises through zero at 1.87 eV, but with an ε₂ of 18 that is too damped to count as a plasmon. The lowest zero that is sharp, or has little loss, is the plasmon at 16.05 eV.", "Up to 8 eV, the mean ε₂ of the transitions between bands has a local peak of 13 at 5.9 eV. For light polarised across c, the ε₂ of the transitions between bands is already over 1 at 0.3 eV, the lowest energy that is looked at, so no onset is given. A clear window, in which it stays under 1 just above the plasmon, is looked for only where the plasmon lies under 5 eV.", "At 633 nm, by axis, ε is 0.87 + 17i across c and −1.9 + 18i along c. Depending on the polarisation, it reflects 50% across c and 54% along c, a contrast of 4 points.", "Between 0.5 and 5 eV, a small sphere of it in water absorbs with its most prominent peak at 4.08 eV, where its cross-section for each volume is 54 μm² per μm³ and ε is −0.46 + 6.0i for the polarisation that absorbs most. The sphere's plasmon needs ε₁ near −3.5 and a small ε₂.", "From 1.88 eV to 2.68 eV, ε₁ is negative for one polarisation and positive for another, and that is the widest of several such stretches. But to count as hyperbolic it has to be larger in size than ε₂ in both, and no such range is 0.05 eV wide. Within that stretch it comes nearest at 2.16 eV, where ε is 2.2 + 17i across c and −2.0 + 16i along c.", "The remaining notes are on the crystal's structure and ground state.", "The magnetic order is undecided, since the lowest states are too close to rank with confidence."]}, "run_times": {"this_property": ["r²SCAN single point with independent-particle optics (6 atoms, 1,024 k-points, 512-point k-mesh for the optics, 74 bands, k·p interpolation between the k-points, spin-polarised): 1.7 min on 4 vCPUs (AMD EPYC)."]}}